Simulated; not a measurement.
{"formula": "Sc4Pd3Ga16", "space_group": "P4/mmm", "property": "plasma frequency and Fermi velocity", "method": {"name": "r²SCAN", "program": "The DFT code and BoltzTraP2 26.3.1", "known_error": "In our tests on 28 metals, its plasma frequencies missed the measured ones by 13% in the median and were mostly too high, most of all in the magnets Fe and FeSn, at 1.7 and 2.6 times the measured."}, "notes": ["BoltzTraP2 interpolated the bands from 888 irreducible k-points. The sums over the Fermi surface are at 300 K, without spin–orbit coupling. The plasma frequency is Drude's, unscreened. All electrons are taken to have one mean free path λ, which isn't calculated. Correlations that make electrons heavier are left out."], "structure": {"cell": {"a": 6.037, "c": 10.764}, "sites": [["Sc", "4i", 0, 0.5, 0.1888], ["Pd", "1a", 0, 0, 0], ["Pd", "2e", 0, 0.5, 0.5], ["Ga", "2g", 0, 0, 0.2303], ["Ga", "2h", 0.5, 0.5, 0.1976], ["Ga", "4j", 0.2887, 0.2887, 0], ["Ga", "8r", 0.2564, 0.2564, 0.3706]], "relaxed_in": "r²SCAN", "starting_structure": "a calculated one from the Alexandria database"}, "values": {"plasma_frequency_eV": 3.53, "rms_fermi_velocity_1e5_m_per_s": 6.02, "resistivity_times_mean_free_path_1e-16_ohm_m2": 25.0, "lowest_plasma_frequency_eV": 2.63, "highest_plasma_frequency_eV": 3.91, "resistivity_times_mean_free_path_along_best_axis_1e-16_ohm_m2": 20.7, "resistivity_times_mean_free_path_along_worst_axis_1e-16_ohm_m2": 42.5}, "ground_state": {"method": "r²SCAN", "program": "dft", "energy_above_hull_meV_per_atom": 0, "magnetic_order": "none"}, "notes_on_the_results": {"notes": ["The plasma frequency is 3.91 eV in the ab plane and 2.63 along c, with a root mean square of 3.53. On their own k-mesh, these sums have 0.22 states per eV and atom at the Fermi level.", "The resistivity times λ is 20.7 × 10⁻¹⁶ Ω m² in the ab plane and 42.5 along c, with a harmonic mean of 25.0."]}, "run_times": {"this_property": ["r²SCAN single point with band energies, 9 runs (23 atoms, 128 k-points): from 25 s (bands at 65 k-points) to 3.9 min (bands at 888 k-points) on 16 vCPUs, summing to 13 min.", "BoltzTraP2, band interpolation and Boltzmann transport, 5 runs (23 atoms, 7 bands): from 3 s (30 irreducible k-points) to 9 s (888 irreducible k-points) on 4 vCPUs (AMD EPYC), summing to 28 s.", "Together these used 3.5 vCPU-hours."]}}